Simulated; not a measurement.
{"formula": "Pa2I8Cl", "space_group": "C2/m", "property": "magnetic ordering temperature, exchange couplings and magnons", "method": {"name": "r²SCAN+rVV10 fit to collinear orders' energies, with a classical Monte Carlo", "program": "The DFT code and UppASD 6.0.2", "known_error": "Our tests had too few crystals with such spins to give its error."}, "notes": ["These values belong to the calculated collinear order, which may well not be the real one, and another order would have others.", "The couplings are from the energies of collinear orders, with the relaxed crystal held. 16 runs were made, in cells of up to 22 atoms. The k-meshes have 18 to 36 points.", "The Curie–Weiss temperature is much rougher than an ordering temperature, and can have the wrong sign where couplings compete.", "With the same couplings, quantum spins S would have mean-field and Curie–Weiss temperatures (S + 1)/S times as large as these classical ones.", "The remaining notes are on the crystal's structure and ground state.", "Few compounds of Pa have been made, so a missing competing phase is likelier than usual.", "A partly filled 5f shell has several states in r²SCAN, and a calculation can end in one that is up to 0.1 eV per atom above the lowest, with another gap and another ranking of the magnetic orders.", "r²SCAN puts the filled 5f levels of protactinium too high and the empty ones too low, so the real gap may be much wider than r²SCAN's, as it was by 1.5 to 2 eV in our tests of three dioxides.", "r²SCAN+rVV10 can choose the wrong magnetic order, or give one to a crystal that really has none."], "caution": "Some of these results are doubtful; see the notes after them.", "values": {"curie_temperature_K": null}, "structure": {"cell": {"a": 9.587, "b": 13.037, "c": 8.725, "beta": 93.4}, "sites": [["Pa", "4i", 0.1154, 0, 0.2887], ["I", "4i", 0.196, 0, 0.63], ["I", "4i", 0.401, 0, 0.2021], ["I", "8j", 0.1028, 0.2224, 0.2815], ["Cl", "2a", 0, 0, 0]], "relaxed_in": "r²SCAN+rVV10", "starting_structure": "a calculated one from the Open Quantum Materials Database"}, "ground_state": {"method": "r²SCAN+rVV10", "program": "dft", "energy_above_hull_meV_per_atom": 72, "magnetic_order": "ferromagnetic", "kind_of_order_is_decided_in_this_method": false}, "notes_on_the_results": {"notes": ["Because of the f moments of Pa, none of the figures below is given as a value.", "They are fitted to E = −Σ J e·e over pairs of unit vectors, so a positive J favours parallel spins. There are 7 couplings, out to 8.7 Å, which take in those of longer bonds. Of the couplings, 4 are too small to tell from none, and taken as none. The fit misses the energies by 5.1 meV per spin, where those energies span 100 meV per spin. So large a misfit could hide weak couplings that matter, so the results are rough. The spins are Pa 0.5 μB, by the orders' net moments. Spin–orbit coupling is left out, and the functional describes the f moments of Pa badly, so what follows may be far from the truth.", "The chief couplings in meV, each with the first atom's number of such neighbours: Pa–Pa +84.1 (1 at 4.41 Å), +12.1 (1 at 5.38 Å), −5.8 (2 at 8.73 Å).", "All of one atom's couplings add up to: Pa +84.5 meV.", "Cooled in UppASD, the model ends in a spiral or canted state, 0.22 meV per spin below this order. That gain is 0.5% of the cooled state's energy. In that state the Pa–Pa pairs at 5.38 Å that are parallel in this order have a mean cosine of +0.31, and the Pa–Pa pairs at 8.73 Å that are parallel in this order have a mean cosine of +0.17. The gain is under twice what the fit misses its own energies by, so it doesn't show which state is really lower.", "In a classical Monte Carlo (UppASD) it is disordered even at a twenty-fifth of the 329 K of mean field, so no ordering temperature or magnons are given. Its couplings of over a twentieth of the strongest join the spins only into chains. The Curie–Weiss temperature is +327 K for these classical spins.", "The remaining notes are on the crystal's structure and ground state.", "The ground state's moments on protactinium are the spins alone, without the orbital moments that spin–orbit coupling brings. The real moments on protactinium, and their order, may be quite different, or they may vanish.", "The magnetic order is undecided, since the lowest states are too close to rank with confidence."]}, "run_times": {"this_property": ["r²SCAN+rVV10 single point, 16 runs (spin-polarised): from 15 s (11 atoms, 36 k-points) to 61 s (22 atoms, 20 k-points) on 16 vCPUs, summing to 9.9 min.", "UppASD, classical Heisenberg Monte Carlo temperature scan with the model's ground state (2 spins and 4 couplings per cell, supercells of some thousands of spins): 23 s on 16 vCPUs (AMD EPYC).", "Together these used 2.8 vCPU-hours."]}}